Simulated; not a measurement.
{"formula": "Cu3AsO4", "space_group": "I-42m", "property": "vacancy", "of": {"defect": "O vacancy", "charge": 0}, "method": {"name": "r²SCAN supercell, relaxed in a fixed cell", "program": "dft", "known_error": "In 25 pure metals the vacancy's energy was 0.3 eV from the measured one on average and up to 1.1 eV off, and O's in twelve oxides 0.8 eV and up to 1.9; no alloy or metallic compound was checked, and of magnetic compounds only two oxides, whose O vacancies were 0.3 and 0.9 eV too high."}, "notes": ["The remaining notes are on the crystal's structure and ground state.", "r²SCAN binds monovalent Cu in oxides too weakly against divalent Cu and the metal, by about 0.1 eV for each Cu atom in our test against measurement. So it makes Cu₂O unstable against CuO and Cu, though the real one is stable.", "r²SCAN puts Cu's and Ag's filled d levels too high, so such a compound's gap is typically 0.8 to 1.5 eV too narrow, and can close."], "structure": {"cell": {"a": 4.576, "c": 9.147}, "sites": [["Cu", "2a", 0, 0, 0], ["Cu", "4d", 0, 0.5, 0.25], ["As", "2b", 0, 0, 0.5], ["O", "8i", 0.2169, 0.2169, 0.3911]], "relaxed_in": "r²SCAN", "starting_structure": "a calculated one from the Open Quantum Materials Database"}, "values": {"formation_energy_with_its_atom_put_in_its_element_eV": null, "element_as": null, "change_of_net_moment_muB": null}, "ground_state": {"method": "r²SCAN", "program": "dft", "energy_above_hull_meV_per_atom": 157, "magnetic_order": "none"}, "notes_on_the_results": {"notes": ["Its energy isn't settled. Of the 42 atoms over 5.0 Å away, it moves 5 by more than the 0.5 Å that is allowed. The largest such move is Cu's 0.73 Å, so the supercell may be too small for it, or the crystal unstable. The crystal itself has a lower form, into which the defect lets it relax. With the atom put back, the supercell of 80 atoms relaxes to 30 meV per atom under the crystal, or 2.39 eV in all. There Cu has moved furthest, by 0.79 Å, and to within 0.1 Å the space group is P1. It seems to shift the Fermi level of so small a supercell, which can make its energy far too high. In a supercell of 80 atoms that repeats every 10.2 Å, the calculation gave 1.02 eV for the vacancy, against O₂ molecules. The vacancy is set against the supercell relaxed without it, which lies 2.39 eV under the undistorted crystal. A lone vacancy's energy in this crystal may be very different, so nothing here counts as a value. A learned potential (PET-OMat) finds the crystal itself ready to distort, as DFT does, so DFT started from the undistorted crystal. Other minima weren't looked for, and one may be lower."]}, "run_times": {"this_property": ["The learned potential PET-OMat, relaxations of a supercell with a vacancy (79 atoms, 1 defect position): 3.7 min on 16 vCPUs (AMD EPYC).", "r²SCAN relaxation in a fixed cell, 2 runs (18 k-points, 11 steps): 3.0 min (79 atoms) and 3.1 min (80 atoms) on 16 vCPUs (AMD EPYC).", "r²SCAN single point, 4 runs: from 2.0 min (79 atoms, 18 k-points, spin-polarised) to 6.9 min (79 atoms, 150 k-points) on 16 vCPUs (AMD EPYC), summing to 18 min.", "r²SCAN single point, 2 runs (8 atoms): 27 s (180 k-points) and 2.6 min (1,500 k-points) on 4 vCPUs (Intel Xeon).", "Together these used 7.5 vCPU-hours.", "Its runs, timed or not, include those on the perfect crystal, but not any shared ones behind its element's energy."]}}